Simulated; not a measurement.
{"formula": "MnV2SbO8", "space_group": "Cmmm", "property": "lattice thermal conductivity", "of": {"temperature_K": 300}, "method": {"name": "harmonic phonons by finite displacements in r²SCAN+U", "program": "Our DFT code for the forces and phonopy 4.13 for the interpolation, with our own scripts for the force constants and sums", "known_error": "In our tests of r²SCAN, 11 of 136 crystals with a measured structure had an imaginary mode, and in 7 crystals whose lowest mode was at 20i to 73i cm⁻¹, VASP's lay within 9 cm⁻¹ of it."}, "notes": ["Wavevectors q are in the reciprocal axes of the conventional cell.", "The values leave out spin–orbit coupling.", "The remaining notes are on the crystal's structure and ground state.", "In our tests on oxides, the gap in r²SCAN with a U missed measured ones by 0.5 eV on average, and was about as often too wide as too narrow.", "r²SCAN+U can choose the wrong magnetic order, or give one to a crystal that really has none."], "caution": "The crystal's structure or ground state is in some doubt; see the notes after the results.", "values": {"conductivity_W_per_m_K": null}, "structure": {"cell": {"a": 6.335, "b": 6.369, "c": 6.142}, "sites": [["Mn", "2a", 0, 0, 0], ["V", "4l", 0, 0.5, 0.2427], ["Sb", "2d", 0, 0, 0.5], ["O", "4g", 0.3055, 0, 0], ["O", "4h", 0.3073, 0, 0.5], ["O", "8n", 0, 0.205, 0.2558]], "relaxed_in": "r²SCAN+U (U = 1.7 eV on Mn and 1 eV on V)", "starting_structure": "a calculated one from the Alexandria database"}, "ground_state": {"method": "r²SCAN+U", "program": "our DFT code", "energy_above_hull_meV_per_atom": 22, "magnetic_order": "ferromagnetic"}, "notes_on_the_results": {"notes": ["No conductivity was calculated, since the Boltzmann equation needs every phonon to be real.", "There are imaginary modes at 2 of the 6 wavevectors that were calculated. The lowest calculated mode is 141i cm⁻¹ at q = (0, 0, 1/2). It has 94% of its kinetic energy on O, and moves the atoms mostly along b. O moves furthest. So the crystal would distort at 0 K, unless zero-point motion prevents it. Heat can make such a structure stable, which harmonic phonons can't show.", "The remaining notes are on the crystal's structure and ground state.", "The gap depends on the magnetic order: on the k-points of the final runs in r²SCAN+U, an order with opposed spins at +6.7 meV per Mn or V atom has a gap about 0.5 eV wider than the given order's."]}, "run_times": {"this_property": ["Our DFT code, r²SCAN+U single point, 55 runs (spin-polarised): from 12 s (12 atoms, 512 k-points) to 3.5 min (24 atoms, 256 k-points) on 16 vCPUs, summing to 80 min.", "Our DFT code, PBEsol+U single point, 6 runs (12 atoms, spin-polarised): from 7 s (36 k-points, light settings) to 28 s (300 k-points) on 4 vCPUs (Intel Xeon), summing to 87 s.", "Our DFT code, PBEsol+U search for the lowest filling of the orbitals, 2 runs (12 atoms, 32 k-points, spin-polarised, light settings): 9 to 21 s each on 4 vCPUs (Intel Xeon).", "Our DFT code, PBEsol+U relaxation (12 atoms, 150 k-points, spin-polarised, 6 steps): 14 s on 16 vCPUs (Intel Xeon).", "Our DFT code, PBEsol+U single point with band energies (12 atoms, 300 k-points, bands at 156 k-points, spin-polarised): 9 s on 16 vCPUs (AMD EPYC).", "Our DFT code, PBEsol+U single point with band energies (12 atoms, 300 k-points, bands at 16 k-points, spin-polarised): 27 s on 4 vCPUs (Intel Xeon).", "Our DFT code, PBEsol+U DFPT permittivity and Born charges with their ground state (12 atoms, 192 k-points, 567-point k-mesh for the density and further k-points of its own for the field's response, spin-polarised): 64 s on 16 vCPUs (AMD EPYC).", "phonopy, phonon spectrum and thermal properties from given force constants (12 atoms): 3 s on 4 vCPUs (AMD EPYC).", "phonopy, phonon density of states from given force constants (12 atoms): 2 s on 4 vCPUs (AMD EPYC).", "Together these used 22 vCPU-hours."]}}